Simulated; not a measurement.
{"formula": "Pd5AuBi", "space_group": "P4/mmm", "property": "Bader charges", "method": {"name": "r²SCAN, with Bader's analysis of the density", "program": "our DFT code", "known_error": "In our tests on over 100 crystals, our DFT code's and VASP's mean charges of an element differed by 0.01 e in the median, and by about 0.3 e at most, in perchlorates, where our DFT code's match a calculation with all the electrons."}, "notes": ["Sites are numbered by element in the order of the structure's list, and are given only where an element's atoms differ by 0.05 e or more.", "A Bader charge is not an oxidation state: in a salt it's usually smaller, and in an alloy it also counts how the atoms share the space.", "Our own script averages the atoms' charges, and gives any maximum of the density on a bond between two like atoms of a non-metal or metalloid to those atoms.", "Electrons between the atoms, as in an electride, count as an atom's unless the density has a maximum there.", "The values leave out spin–orbit coupling."], "structure": {"cell": {"a": 3.979, "c": 7.803}, "sites": [["Pd", "1a", 0, 0, 0], ["Pd", "4i", 0, 0.5, 0.2565], ["Au", "1c", 0.5, 0.5, 0], ["Bi", "1b", 0, 0, 0.5]], "relaxed_in": "r²SCAN", "starting_structure": "a calculated one from the Alexandria database"}, "values": {"mean_charges_e": {"Pd": -0.1, "Au": -0.17, "Bi": 0.65}, "charges_of_unlike_sites_e": {"Pd1": 0.0, "Pd2": -0.12}, "mean_basin_volumes_Å3": {"Pd": 16.9, "Au": 17.6, "Bi": 21.3}}, "ground_state": {"method": "r²SCAN", "program": "our DFT code", "energy_above_hull_meV_per_atom": 57, "magnetic_order": "none"}, "run_times": {"this_property": ["Our DFT code, r²SCAN single point with Bader charges (7 atoms, 810 k-points): 17 s on 4 vCPUs (AMD EPYC)."]}}